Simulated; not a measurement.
{"formula": "SrCu6Ge2", "space_group": "P4/mmm", "property": "relaxed structure and formation energy", "method": {"name": "r²SCAN", "program": "dft", "known_error": "On alloys and other crystals with few anions or none in our tests, it missed measured formation enthalpies by 0.05 eV per atom and volumes by 1.5% on average. Its competing phases and elements may have used any of our builds. Put on one zero, their energies agreed within 0.13 meV per atom in nine of ten, but about one magnetic run in fifty ended in another state."}, "notes": ["A learned potential took the relaxation's first steps, and DFT finished it. No distortion of lower symmetry was looked for, except any that an order of spins or orbitals brings, so the crystal may be unstable against one.", "The hull is built from a list of measured and predicted phases of these elements, in the same method. Most of those were relaxed by a learned potential and then loosely by DFT, which in a few left the potential's cell as it was.", "In our tests the cohesive energies of 22 transition metals missed by 0.4 eV per atom on average, and a compound carries its elements' errors in proportion.", "The states at the Fermi level are averaged over about 0.1 eV.", "A label such as Cu1 counts that element's sites, in the structure's order.", "The formation energy is relative to fcc Sr (ferromagnetic in r²SCAN, unlike the real metal; the moments lower that metal by about 8 meV per Sr atom), fcc Cu and diamond Ge.", "Our list of phases has no other structure of this formula, so none was compared."], "values": {"formation_energy_eV_per_atom": -0.172, "energy_above_hull_meV_per_atom": 52, "cohesive_energy_eV_per_atom": 3.83, "band_gap_eV": 0.0, "states_at_fermi_level_per_eV_per_atom": 0.29, "unenhanced_sommerfeld_coefficient_mJ_per_K2_per_mol_of_atoms": 0.69, "density_g_per_cm3": 7.36, "volume_Å3_per_atom": 15.4, "magnetic_order": "none", "dimensions_of_bonding": 3, "is_polar": false, "nearest_neighbours_Å": {"Cu–Ge": 2.45, "Cu–Cu": 2.49, "Sr–Ge": 3.25}, "neighbours": {"Sr": "8 Ge at 3.25 Å and 8 Cu at 3.33 Å", "Cu1": "8 Cu at 2.49 Å [cube]", "Cu2": "8 Cu at 2.49 Å and 2 Ge at 2.61 Å", "Cu3": "2 Ge at 2.45 Å, 9 Cu (4 at 2.49, 1 at 2.70 and 4 at 2.96 Å) and 2 Sr at 3.33 Å", "Ge": "5 Cu (4 at 2.45 and 1 at 2.61 Å), 1 Ge at 2.66 Å and 4 Sr at 3.25 Å"}, "lowest_mixture_of_other_formulas": [{"formula": "SrCu2Ge2", "space_group": "I4/mmm", "share_of_atoms": 0.556, "formation_energy_eV_per_atom": -0.403, "structure_is_from": "the Materials Project"}, {"formula": "Cu", "share_of_atoms": 0.444}], "energy_above_that_mixture_meV_per_atom": 52}, "structure": {"cell": {"a": 4.192, "c": 7.885}, "sites": [["Sr", "1a", 0, 0, 0], ["Cu", "1b", 0, 0, 0.5], ["Cu", "1d", 0.5, 0.5, 0.5], ["Cu", "4i", 0, 0.5, 0.3287], ["Ge", "2h", 0.5, 0.5, 0.1684]], "relaxed_in": "r²SCAN", "before_relaxation": {"source": "a calculated one from the Alexandria database", "space_group": "P4/mmm", "cell": {"a": 4.278, "c": 7.852}, "sites": [["Sr", "1a", 0, 0, 0], ["Cu", "1b", 0, 0, 0.5], ["Cu", "1d", 0.5, 0.5, 0.5], ["Cu", "4i", 0, 0.5, 0.3268], ["Ge", "2h", 0.5, 0.5, 0.1694]]}}, "notes_on_the_results": {"notes": ["The relaxed crystal is itself among the listed phases, one from Alexandria.", "No lower state came from starting with parallel spins."]}, "run_times": {"relaxation_and_ground_state": ["The learned potential PET-MAD, first guess at the structure, which DFT may not use (9 atoms): 9 s on 4 vCPUs (AMD EPYC).", "r²SCAN single point, 5 runs (9 atoms): from 10 s (64 k-points, spin-polarised) to 17 s (648 k-points) on 4 vCPUs (AMD EPYC), summing to 61 s.", "r²SCAN relaxation (9 atoms, 294 k-points, 5 steps): 19 s on 4 vCPUs (AMD EPYC).", "r²SCAN relaxation (9 atoms, 648 k-points, 5 steps): 12 s on 16 vCPUs (AMD EPYC).", "r²SCAN single point with band energies (9 atoms, 384 k-points, bands at 165 k-points): 14 s on 16 vCPUs (AMD EPYC).", "Together these used 13 vCPU-minutes."]}}